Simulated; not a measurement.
{"formula": "Ce2TiWN6", "space_group": "P2_1/c", "property": "orbital make-up of the electronic states", "method": {"name": "r²SCAN, with Löwdin's projections of the states", "program": "our DFT code", "known_error": "In our tests on 61 crystals, our DFT code and VASP agreed within 0.05 eV on a centre and 1 point on a share nine times in ten, but another choice of orbitals often changes a share by 10 to 60% of itself, and typically moves a centre by 0.1 eV, or by 0.3 for an early metal's d and 0.7 for a metal's p."}, "notes": ["Our DFT code projects the states on free atoms' orbitals, made orthogonal by Löwdin's method, and our own script averages over energy, so counts and shares are approximate.", "A shell's centre is the mean energy of the middle 80% of its filled states, over all its element's atoms, and its marks are the means around their 10% and 90% points. Its count includes its share of the bonds, so a formally empty shell has one too.", "What a shell has below the lowest energy that is counted, as in the 2s bands of N, O and F, is left out, so its count can be short.", "Energies are from the valence-band top, and states are counted down to −12 eV. A shell may have gaps between its marks, so its centre is a mean and needn't be a level. Weight in a distant band can pull a mark far out, and the centre too.", "The shares of the highest filled and the lowest empty state are means over any states that are degenerate with them. Those within 0.3 eV can differ, since a flatter band nearby can outweigh that state.", "The rest of the states lies in shells that aren't named, such as most elements' outer s, or in no orbital, as between the atoms. Most metals' empty p shells aren't projected on, so their neighbours' counts and shares take in part of that weight.", "The d shell of Ce is wide enough to take in part of the neighbours' states, so its weight in the filled states can be too high.", "These states are calculated without spin–orbit coupling, which would split Ce 4f and W 5d."], "caution": "The crystal's structure or ground state is in some doubt; see the notes after the results.", "structure": {"cell": {"a": 5.506, "b": 5.593, "c": 9.55, "beta": 125.15}, "sites": [["Ce", "4e", 0.2545, 0.0453, 0.7494], ["Ti", "2a", 0, 0, 0], ["W", "2d", 0.5, 0, 0.5], ["N", "4e", 0.1621, 0.0246, 0.2522], ["N", "4e", 0.2487, 0.6961, 0.046], ["N", "4e", 0.3503, 0.2009, 0.0475]], "relaxed_in": "r²SCAN", "starting_structure": "a calculated one from the Alexandria database"}, "values": {"filled_shells": {"Ce 5d": {"electrons_per_atom": 1.5, "centre_eV": -3.42, "lower_mark_eV": -5.2, "upper_mark_eV": -1.4}, "Ce 4f": {"electrons_per_atom": 1.0, "centre_eV": -1.6, "lower_mark_eV": -3.5, "upper_mark_eV": -0.6}, "Ti 3d": {"electrons_per_atom": 2.1, "centre_eV": -3.31, "lower_mark_eV": -5.2, "upper_mark_eV": -1.3}, "W 5d": {"electrons_per_atom": 3.3, "centre_eV": -4.48, "lower_mark_eV": -5.5, "upper_mark_eV": -2.4}, "N 2p": {"electrons_per_atom": 3.9, "centre_eV": -2.88, "lower_mark_eV": -5.1, "upper_mark_eV": -0.9}}, "shares_within_0.3_eV_of_the_valence_band_top_percent": {"N 2p": 80, "Ce 4f": 10, "Ti 3d": 3, "W 5d": 3, "Ce 5d": 2, "the rest": 3}, "shares_within_0.3_eV_of_the_conduction_band_bottom_percent": {"Ce 4f": 50, "W 5d": 20, "Ti 3d": 18, "N 2p": 9, "Ce 5d": 2, "the rest": 1}, "shares_of_the_highest_filled_state_percent": {"N 2p": 93, "Ce 4f": 3, "Ce 5d": 1, "the rest": 2}, "shares_of_the_lowest_empty_state_percent": {"Ce 4f": 46, "W 5d": 25, "Ti 3d": 21, "N 2p": 6, "Ce 5d": 2, "the rest": 1}}, "ground_state": {"method": "r²SCAN", "program": "our DFT code", "energy_above_hull_meV_per_atom": 36, "magnetic_order": "none"}, "notes_on_the_results": {"notes": ["The remaining notes are on the crystal's structure and ground state.", "In r²SCAN, a gap as narrow as this crystal's is often half the real one, or less."]}, "run_times": {"this_property": ["Our DFT code, r²SCAN single point with density of states (20 atoms, 144 k-points, 700-point k-mesh for the density of states): 59 s on 16 vCPUs (Intel Xeon)."]}}